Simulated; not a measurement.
{"formula": "Zr6Pd7Al16", "space_group": "Fm-3m", "property": "surface energy and work function", "of": {"face": "(1 1 0)", "terminations": ["Zr2Pd3Al8, with 2 Al at 1.46 Å beneath it as cut", "2 Al, with 2 Zr at 0.18 Å beneath it as cut"]}, "method": {"name": "r²SCAN on a slab", "program": "dft", "known_error": "In our r²SCAN tests, work functions were 0.2 eV too low on average and up to 0.7 (37 faces of 16 crystals), and five elements' mean surface energies within 21% of measurement; compounds' are untested."}, "notes": ["The surface stress is rough: in our test on one face of a metal, it went from 0.8 to 1.9 N/m with the mesh and the thickness.", "The cut breaks 16.6 Al–Al (2.76 to 2.98 Å), 12.9 Pd–Al (2.52 to 2.71 Å), 11.1 Zr–Al (2.92 to 3.18 Å), 7.4 Zr–Pd (3.19 Å) and 5.5 Zr–Zr (3.28 Å) bonds per nm², for the two new faces together.", "The slab's two sides differ, so its energy and stress are their means, and any pair of numbers is in the order of the terminations.", "The slab is bare and stoichiometric. A learned potential (PET-OMat) chose its cut and starting positions, from which r²SCAN relaxed it, with its middle held. A reconstruction may have been missed, and no other thickness was tried."], "structure": {"cell": {"a": 12.369}, "sites": [["Zr", "24e", 0.3126, 0, 0], ["Pd", "4a", 0, 0, 0], ["Pd", "24d", 0, 0.25, 0.25], ["Al", "32f", 0.1203, 0.1203, 0.1203], ["Al", "32f", 0.3334, 0.3334, 0.3334]], "relaxed_in": "r²SCAN", "starting_structure": "a calculated one from the Materials Project", "slab": {"atoms": 87, "thickness_A": 13.1, "surface_cell": {"a": 8.75, "b": 12.37, "gamma": 90.0}}}, "values": {"mean_surface_energy_J_per_m2": 1.74, "work_function_eV": [4.3, 4.11], "mean_tensile_surface_stress_averaged_over_directions_N_per_m": 2.3, "outer_atoms_move_out_from_slab_middle_A": [{"Al": {"least": -0.04, "greatest": 0.15}, "Zr": -0.09, "Pd": -0.15}, {"Al": -0.01}]}, "ground_state": {"method": "r²SCAN", "program": "dft", "energy_above_hull_meV_per_atom": 0, "magnetic_order": "none"}, "notes_on_the_results": {"notes": ["Another cut of this face gives 1.82 J/m², as the mean of its two sides."]}, "run_times": {"this_property": ["The learned potential PET-OMat, first guess at the structure, which DFT may not use (29 atoms): 8 s on 4 vCPUs (AMD EPYC).", "The learned potential PET-OMat, screening and relaxations of candidate slabs, 4 runs: from 39 s (at most 112 atoms, 1 face) to 3.0 min (at most 200 atoms, 3 faces) on 16 vCPUs, summing to 6.6 min.", "r²SCAN relaxation in a fixed cell, 2 runs (cell with vacuum): 59 s (58 atoms, 25 k-points, 5 steps) and 2.1 min (87 atoms, 15 k-points, 7 steps) on 16 vCPUs (AMD EPYC).", "r²SCAN single point, 2 runs (cell with vacuum): 4 s (58 atoms, 49 k-points) and 6 s (87 atoms, 35 k-points) on one H100 GPU.", "r²SCAN single point, 3 runs (29 atoms): from 3.7 min (525 k-points) to 4.1 min (490 k-points) on 4 vCPUs (Intel Xeon), summing to 12 min.", "r²SCAN relaxation in a fixed cell, 3 runs (cell with vacuum): from 47 s (58 atoms, 25 k-points, 5 steps) to 2.6 min (87 atoms, 15 k-points, 6 steps) on 16 vCPUs (AMD EPYC), summing to 4.3 min.", "r²SCAN single point, 3 runs (cell with vacuum): from 53 s (58 atoms, 49 k-points) to 2.6 min (87 atoms, 35 k-points) on 16 vCPUs, summing to 4.8 min.", "Together these used 5.8 vCPU-hours and 10 s of an H100.", "These runs were for 5 cuts of its faces together."]}}